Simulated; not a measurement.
{"formula": "Ba2BiFeS5", "space_group": "Pnma", "property": "sound speeds, the Debye temperature, and rough estimates of the thermal conductivity", "method": {"name": "Christoffel's equation for sound, starting from the crystal as relaxed in PBE+U (U = 3.5 eV on Fe)", "program": "dft", "run_in": "PBE+U", "by_quantity": ["Debye temperature, longitudinal speed of sound, transverse speed of sound: PBE+U, from the elastic constants"], "in_general": "The elastic constants, from strained cells in the ground state's own method, give the speeds and the Debye temperature. Cahill's model gives the conductivity of a glass, and Slack's formula a rough one for the crystal, with no scattering calculated and the anharmonicity guessed from Poisson's ratio. In our test on 51 measured crystals, with r²SCAN's elastic constants, Slack's was typically off by a factor of 2.6, either way. The ground state's own program gives the stresses. Our own scripts fit the elastic constants to them, and apply the published formulas."}, "structure": {"cell": {"a": 12.26, "b": 8.914, "c": 9.102}, "sites": [["Ba", "8d", 0.1766, 0.0075, 0.1187], ["Bi", "4c", 0.4832, 0.25, 0.9704], ["Fe", "4c", 0.4039, 0.25, 0.3247], ["S", "4c", 0.0047, 0.25, 0.9722], ["S", "4c", 0.2248, 0.25, 0.3828], ["S", "4c", 0.2864, 0.25, 0.8734], ["S", "8d", 0.0567, 0.5444, 0.6799]], "relaxed_in": "PBE+U (U = 3.5 eV on Fe)", "starting_structure": "a measured one from the Crystallography Open Database"}, "values": {"longitudinal_sound_speed_of_a_polycrystal_in_km/s": 3.35, "shear_sound_speed_of_a_polycrystal_in_km/s": 1.91, "Debye_mean_of_the_sound_speeds_in_km/s": 2.1, "highest_sound_speed_in_any_direction_in_km/s": 3.73, "lowest_sound_speed_in_any_direction_in_km/s": 1.51, "acoustic_impedance_of_a_polycrystal_in_MRayl": 15.6, "Debye_temperature_from_the_elastic_constants_in_K": 207, "least_lattice_thermal_conductivity_at_300_K_by_Cahill's_model_in_W/(m_K)": 0.42, "lattice_thermal_conductivity_at_300_K_by_Slack's_formula_in_W/(m_K)": 0.9}, "notes_on_the_results": {"notes": ["Sound, from the elastic constants by the DFT code's PBE+U: in a polycrystal 3.35 km/s lengthwise and 1.91 in shear, from a bulk modulus of 29.6 GPa, a shear modulus of 17.1 GPa and a density of 4.67 g/cm³. Its acoustic impedance is 15.6 MRayl.", "The three waves' speeds in km/s are 3.64, 1.82 and 1.81 along a; 3.60, 2.31 and 1.82 along b; 2.84, 2.31 and 1.81 along c. Over all directions they range from 1.51 to 3.73.", "Debye temperature: 207 K, from a mean speed of 2.10 km/s, which is over the single crystal's directions and weights the slowest waves most.", "Cahill's model gives 0.42 W/(m K) at 300 K for the conductivity that its lattice would have as a glass, which is roughly the least that it could have.", "Slack's formula gives 0.86 W/(m K) at 300 K, for 36 atoms in the primitive cell and a Grüneisen parameter of 1.54, which is only guessed from Poisson's ratio, 0.26. No scattering of phonons was calculated."]}, "run_times": {"this_calculation": ["PBE+U relaxation in a fixed cell for the elastic constants, 9 runs (72 atoms, 12 k-points, spin-polarised): from 81 s (4 steps) to 4.5 min (5 steps) on 16 vCPUs, summing to 24 min."]}}